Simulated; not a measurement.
{"series": "Core levels after adsorption of iPrOH on the close-packed faces of bare metals", "what_changes": "the metal", "about": "These values are gathered from the members' own records, and the series may have further members that aren't given here. A pair of members is compared in the methods that have both. The methods disagree on it if two put it in opposite orders, each by more than any stated margin, and it's otherwise too close to tell if one is within that margin. Signs are counted likewise. A percentage is null where the mean size is within the margin. Agreement between methods doesn't show that they're right.", "quantities": [{"quantity": "O 1s binding energy from the Fermi level, in eV", "methods_and_checks": ["Plane-wave PAW DFT in VASP 6.6.1, as the difference of total energies with and without a core hole, corrected on a surface for the hole's periodic images. Each functional takes the same structure, which r²SCAN+rVV10 in our DFT code relaxed, mostly from a learned potential's proposal. Each element's binding energies are tied to one measured line, so the functionals' agreement on their size shows little, and it's their changes between members that test them. The runs have a frozen core, and on our test molecules r²SCAN's 2p shifts of Al, Si, P and S were on average 6 to 7% larger than all-electron PySCF's, by up to 0.6 eV, and some metals' were off by as large a share or more. A small shift whose initial- and final-state parts nearly cancel can be off by a larger one. A member with unlike atoms of an element gives the sort that its note names. Unless the quantity names an element, that atom can be of another element from one member to the next, as the one that binds comes first. Outside metals each face has its own zero, its vacuum level, so a change of binding energy between faces includes that of their potentials, and spectra wouldn't show it as it stands. Members can differ in their site and coverage, and their own records have the known errors."], "members": [{"member": "bare Al(111)", "note": "1s of O in iPrOH, bonded to H and C, and to Al of the surface; its sort is unchecked against measurements", "r²SCAN": 534.07, "RPBE": 533.97, "PBEsol": 534.04}, {"member": "bare Co(0001)", "note": "1s of O in iPrOH, bonded to H and C, and to Co of the surface; its own record has a doubt. With a hole in every cell the work function is under 2 eV, so the species probably draws too many electrons.", "r²SCAN": 532.55, "RPBE": 532.75, "PBEsol": 532.74}, {"member": "bare Cu(111)", "note": "1s of O in iPrOH, bonded to H and C, and to Cu of the surface", "r²SCAN": 532.7, "RPBE": 532.7, "PBEsol": 532.67}, {"member": "bare Mo(110)", "note": "1s of O in iPrOH, bonded to H and C, and to 2 Mo of the surface", "r²SCAN": 533.73, "RPBE": 533.68, "PBEsol": 533.74}, {"member": "bare Ru(0001)", "note": "1s of O in iPrOH, bonded to H and C, and to Ru of the surface", "r²SCAN": 532.79, "RPBE": 532.77, "PBEsol": 532.77}, {"member": "bare Rh(111)", "note": "1s of O in iPrOH, bonded to H and C, and to Rh of the surface", "r²SCAN": 532.65, "RPBE": 532.62, "PBEsol": 532.59}, {"member": "bare Pd(111)", "note": "1s of O in iPrOH, bonded to H and C, and to Pd of the surface", "r²SCAN": 532.35, "RPBE": 532.33, "PBEsol": 532.31}, {"member": "bare Ta(110)", "note": "1s of O in iPrOH, bonded to H and C, and to 2 Ta of the surface", "r²SCAN": 533.65, "RPBE": 533.63, "PBEsol": 533.71}, {"member": "bare W(110)", "note": "1s of O in iPrOH, bonded to H and C, and to W of the surface; its sort is unchecked against measurements", "r²SCAN": 533.48, "RPBE": 533.48, "PBEsol": 533.52}, {"member": "bare Ir(111)", "note": "1s of O in iPrOH, bonded to H and C, and to Ir of the surface", "r²SCAN": 532.54, "RPBE": 532.55, "PBEsol": 532.55}, {"member": "bare Pt(111)", "note": "1s of O in iPrOH, bonded to H and C, and to Pt of the surface", "r²SCAN": 532.11, "RPBE": 532.16, "PBEsol": 532.15}], "agreement": {"margin": 0.1, "all methods": {"on_each_member's_sign": {"agree": 11, "disagree": 0}, "on_each_pair's_order": {"agree": 47, "disagree": 0, "too_close_to_tell": 8}}, "RPBE against r²SCAN": {"on_each_member's_sign": {"agree": 11, "disagree": 0}, "on_each_pair's_order": {"agree": 47, "disagree": 0, "too_close_to_tell": 8}, "mean_difference": 0.00182, "mean_absolute_difference_as_percent_of_the_mean_size": 0.0, "mean_absolute_difference_in_changes_between_members_as_percent_of_their_mean_size": 10.1}, "PBEsol against r²SCAN": {"on_each_member's_sign": {"agree": 11, "disagree": 0}, "on_each_pair's_order": {"agree": 47, "disagree": 0, "too_close_to_tell": 8}, "mean_difference": 0.0155, "mean_absolute_difference_as_percent_of_the_mean_size": 0.0, "mean_absolute_difference_in_changes_between_members_as_percent_of_their_mean_size": 9.8}}}, {"quantity": "shift from free iPrOH's O bonded to H and C, in eV", "methods_and_checks": ["Plane-wave PAW DFT in VASP 6.6.1, as the difference of total energies with and without a core hole, corrected on a surface for the hole's periodic images. Each functional takes the same structure, which r²SCAN+rVV10 in our DFT code relaxed, mostly from a learned potential's proposal. Each element's binding energies are tied to one measured line, so the functionals' agreement on their size shows little, and it's their changes between members that test them. The runs have a frozen core, and on our test molecules r²SCAN's 2p shifts of Al, Si, P and S were on average 6 to 7% larger than all-electron PySCF's, by up to 0.6 eV, and some metals' were off by as large a share or more. A small shift whose initial- and final-state parts nearly cancel can be off by a larger one. A member with unlike atoms of an element gives the sort that its note names. Unless the quantity names an element, that atom can be of another element from one member to the next, as the one that binds comes first. Outside metals each face has its own zero, its vacuum level, so a change of binding energy between faces includes that of their potentials, and spectra wouldn't show it as it stands. Members can differ in their site and coverage, and their own records have the known errors."], "members": [{"member": "bare Al(111)", "note": "1s of O in iPrOH, bonded to H and C, and to Al of the surface; counted from free iPrOH's O bonded to H and C; its sort is unchecked against measurements", "r²SCAN": -0.35, "RPBE": -0.52, "PBEsol": -0.42}, {"member": "bare Co(0001)", "note": "1s of O in iPrOH, bonded to H and C, and to Co of the surface; counted from free iPrOH's O bonded to H and C; its own record has a doubt. With a hole in every cell the work function is under 2 eV, so the species probably draws too many electrons.", "r²SCAN": -0.93, "RPBE": -0.92, "PBEsol": -0.72}, {"member": "bare Cu(111)", "note": "1s of O in iPrOH, bonded to H and C, and to Cu of the surface; counted from free iPrOH's O bonded to H and C", "r²SCAN": -0.95, "RPBE": -1.15, "PBEsol": -0.97}, {"member": "bare Mo(110)", "note": "1s of O in iPrOH, bonded to H and C, and to 2 Mo of the surface; counted from free iPrOH's O bonded to H and C", "r²SCAN": -0.13, "RPBE": -0.33, "PBEsol": -0.08}, {"member": "bare Ru(0001)", "note": "1s of O in iPrOH, bonded to H and C, and to Ru of the surface; counted from free iPrOH's O bonded to H and C", "r²SCAN": -0.65, "RPBE": -0.82, "PBEsol": -0.62}, {"member": "bare Rh(111)", "note": "1s of O in iPrOH, bonded to H and C, and to Rh of the surface; counted from free iPrOH's O bonded to H and C", "r²SCAN": -0.71, "RPBE": -0.87, "PBEsol": -0.69}, {"member": "bare Pd(111)", "note": "1s of O in iPrOH, bonded to H and C, and to Pd of the surface; counted from free iPrOH's O bonded to H and C", "r²SCAN": -0.87, "RPBE": -1.05, "PBEsol": -0.86}, {"member": "bare Ta(110)", "note": "1s of O in iPrOH, bonded to H and C, and to 2 Ta of the surface; counted from free iPrOH's O bonded to H and C", "r²SCAN": 0.04, "RPBE": -0.16, "PBEsol": 0.03}, {"member": "bare W(110)", "note": "1s of O in iPrOH, bonded to H and C, and to W of the surface; counted from free iPrOH's O bonded to H and C; its sort is unchecked against measurements", "r²SCAN": -0.1, "RPBE": -0.3, "PBEsol": -0.12}, {"member": "bare Ir(111)", "note": "1s of O in iPrOH, bonded to H and C, and to Ir of the surface; counted from free iPrOH's O bonded to H and C", "r²SCAN": -0.39, "RPBE": -0.55, "PBEsol": -0.37}, {"member": "bare Pt(111)", "note": "1s of O in iPrOH, bonded to H and C, and to Pt of the surface; counted from free iPrOH's O bonded to H and C", "r²SCAN": -0.6, "RPBE": -0.77, "PBEsol": -0.57}], "agreement": {"margin": 0.1, "all methods": {"on_each_member's_sign": {"agree": 8, "disagree": 0, "too_close_to_tell": 3}, "on_each_pair's_order": {"agree": 45, "disagree": 0, "too_close_to_tell": 10}}, "RPBE against r²SCAN": {"on_each_member's_sign": {"agree": 9, "disagree": 0, "too_close_to_tell": 2}, "on_each_pair's_order": {"agree": 45, "disagree": 0, "too_close_to_tell": 10}, "mean_difference": -0.164, "mean_absolute_difference_as_percent_of_the_mean_size": 31.8, "mean_absolute_difference_in_changes_between_members_as_percent_of_their_mean_size": 12.2}, "PBEsol against r²SCAN": {"on_each_member's_sign": {"agree": 8, "disagree": 0, "too_close_to_tell": 3}, "on_each_pair's_order": {"agree": 46, "disagree": 0, "too_close_to_tell": 9}, "mean_difference": 0.0227, "mean_absolute_difference_as_percent_of_the_mean_size": 8.6, "mean_absolute_difference_in_changes_between_members_as_percent_of_their_mean_size": 16.7}}}, {"quantity": "C 1s binding energy from the Fermi level, in eV", "methods_and_checks": ["Plane-wave PAW DFT in VASP 6.6.1, as the difference of total energies with and without a core hole, corrected on a surface for the hole's periodic images. Each functional takes the same structure, which r²SCAN+rVV10 in our DFT code relaxed, mostly from a learned potential's proposal. Each element's binding energies are tied to one measured line, so the functionals' agreement on their size shows little, and it's their changes between members that test them. The runs have a frozen core, and on our test molecules r²SCAN's 2p shifts of Al, Si, P and S were on average 6 to 7% larger than all-electron PySCF's, by up to 0.6 eV, and some metals' were off by as large a share or more. A small shift whose initial- and final-state parts nearly cancel can be off by a larger one. A member with unlike atoms of an element gives the sort that its note names. Unless the quantity names an element, that atom can be of another element from one member to the next, as the one that binds comes first. Outside metals each face has its own zero, its vacuum level, so a change of binding energy between faces includes that of their potentials, and spectra wouldn't show it as it stands. Members can differ in their site and coverage, and their own records have the known errors."], "members": [{"member": "bare Al(111)", "note": "1s of C in iPrOH, bonded to H, O and 2 C; its own record has a doubt; its sort is unchecked against measurements. With a hole in every cell the work function is under 2 eV, so the species probably draws too many electrons.", "r²SCAN": 287.46, "RPBE": 287.33, "PBEsol": 287.36}, {"member": "bare Co(0001)", "note": "1s of C in iPrOH, bonded to H, O and 2 C", "r²SCAN": 286.37, "RPBE": 286.35, "PBEsol": 286.31}, {"member": "bare Cu(111)", "note": "1s of C in iPrOH, bonded to H, O and 2 C", "r²SCAN": 286.44, "RPBE": 286.41, "PBEsol": 286.36}, {"member": "bare Mo(110)", "note": "1s of C in iPrOH, bonded to H, O and 2 C", "r²SCAN": 286.83, "RPBE": 286.71, "PBEsol": 286.7}, {"member": "bare Ru(0001)", "note": "1s of C in iPrOH, bonded to H, O and 2 C", "r²SCAN": 286.29, "RPBE": 286.23, "PBEsol": 286.19}, {"member": "bare Rh(111)", "note": "1s of C in iPrOH, bonded to H, O and 2 C", "r²SCAN": 286.18, "RPBE": 286.12, "PBEsol": 286.04}, {"member": "bare Pd(111)", "note": "1s of C in iPrOH, bonded to H, O and 2 C", "r²SCAN": 286.32, "RPBE": 286.28, "PBEsol": 286.22}, {"member": "bare Ta(110)", "note": "1s of C in iPrOH, bonded to H, 2 C and O", "r²SCAN": 286.68, "RPBE": 286.58, "PBEsol": 286.6}, {"member": "bare W(110)", "note": "1s of C in iPrOH, bonded to H, O and 2 C; its sort is unchecked against measurements", "r²SCAN": 286.83, "RPBE": 286.79, "PBEsol": 286.78}, {"member": "bare Ir(111)", "note": "1s of C in iPrOH, bonded to H, O and 2 C", "r²SCAN": 285.99, "RPBE": 285.97, "PBEsol": 285.93}, {"member": "bare Pt(111)", "note": "1s of C in iPrOH, bonded to H, O and 2 C", "r²SCAN": 285.69, "RPBE": 285.7, "PBEsol": 285.67}], "agreement": {"margin": 0.1, "all methods": {"on_each_member's_sign": {"agree": 11, "disagree": 0}, "on_each_pair's_order": {"agree": 49, "disagree": 0, "too_close_to_tell": 6}}, "RPBE against r²SCAN": {"on_each_member's_sign": {"agree": 11, "disagree": 0}, "on_each_pair's_order": {"agree": 50, "disagree": 0, "too_close_to_tell": 5}, "mean_difference": -0.0555, "mean_absolute_difference_as_percent_of_the_mean_size": 0.0, "mean_absolute_difference_in_changes_between_members_as_percent_of_their_mean_size": 9.4}, "PBEsol against r²SCAN": {"on_each_member's_sign": {"agree": 11, "disagree": 0}, "on_each_pair's_order": {"agree": 49, "disagree": 0, "too_close_to_tell": 6}, "mean_difference": -0.0836, "mean_absolute_difference_as_percent_of_the_mean_size": 0.0, "mean_absolute_difference_in_changes_between_members_as_percent_of_their_mean_size": 7.6}}}, {"quantity": "shift from free iPrOH's C bonded to H, O and 2 C, in eV", "methods_and_checks": ["Plane-wave PAW DFT in VASP 6.6.1, as the difference of total energies with and without a core hole, corrected on a surface for the hole's periodic images. Each functional takes the same structure, which r²SCAN+rVV10 in our DFT code relaxed, mostly from a learned potential's proposal. Each element's binding energies are tied to one measured line, so the functionals' agreement on their size shows little, and it's their changes between members that test them. The runs have a frozen core, and on our test molecules r²SCAN's 2p shifts of Al, Si, P and S were on average 6 to 7% larger than all-electron PySCF's, by up to 0.6 eV, and some metals' were off by as large a share or more. A small shift whose initial- and final-state parts nearly cancel can be off by a larger one. A member with unlike atoms of an element gives the sort that its note names. Unless the quantity names an element, that atom can be of another element from one member to the next, as the one that binds comes first. Outside metals each face has its own zero, its vacuum level, so a change of binding energy between faces includes that of their potentials, and spectra wouldn't show it as it stands. Members can differ in their site and coverage, and their own records have the known errors."], "members": [{"member": "bare Al(111)", "note": "1s of C in iPrOH, bonded to H, O and 2 C; counted from free iPrOH's C bonded to H, O and 2 C; its own record has a doubt; its sort is unchecked against measurements. With a hole in every cell the work function is under 2 eV, so the species probably draws too many electrons.", "r²SCAN": -0.72, "RPBE": -0.87, "PBEsol": -0.85}, {"member": "bare Co(0001)", "note": "1s of C in iPrOH, bonded to H, O and 2 C; counted from free iPrOH's C bonded to H, O and 2 C", "r²SCAN": -0.87, "RPBE": -1.03, "PBEsol": -0.9}, {"member": "bare Cu(111)", "note": "1s of C in iPrOH, bonded to H, O and 2 C; counted from free iPrOH's C bonded to H, O and 2 C", "r²SCAN": -0.96, "RPBE": -1.15, "PBEsol": -1.03}, {"member": "bare Mo(110)", "note": "1s of C in iPrOH, bonded to H, O and 2 C; counted from free iPrOH's C bonded to H, O and 2 C", "r²SCAN": -0.79, "RPBE": -1.01, "PBEsol": -0.86}, {"member": "bare Ru(0001)", "note": "1s of C in iPrOH, bonded to H, O and 2 C; counted from free iPrOH's C bonded to H, O and 2 C", "r²SCAN": -0.92, "RPBE": -1.07, "PBEsol": -0.94}, {"member": "bare Rh(111)", "note": "1s of C in iPrOH, bonded to H, O and 2 C; counted from free iPrOH's C bonded to H, O and 2 C", "r²SCAN": -0.94, "RPBE": -1.08, "PBEsol": -0.98}, {"member": "bare Pd(111)", "note": "1s of C in iPrOH, bonded to H, O and 2 C; counted from free iPrOH's C bonded to H, O and 2 C", "r²SCAN": -0.65, "RPBE": -0.81, "PBEsol": -0.69}, {"member": "bare Ta(110)", "note": "1s of C in iPrOH, bonded to H, 2 C and O; counted from free iPrOH's C bonded to H, O and 2 C", "r²SCAN": -0.69, "RPBE": -0.93, "PBEsol": -0.82}, {"member": "bare W(110)", "note": "1s of C in iPrOH, bonded to H, O and 2 C; counted from free iPrOH's C bonded to H, O and 2 C; its sort is unchecked against measurements", "r²SCAN": -0.51, "RPBE": -0.7, "PBEsol": -0.61}, {"member": "bare Ir(111)", "note": "1s of C in iPrOH, bonded to H, O and 2 C; counted from free iPrOH's C bonded to H, O and 2 C", "r²SCAN": -0.7, "RPBE": -0.85, "PBEsol": -0.74}, {"member": "bare Pt(111)", "note": "1s of C in iPrOH, bonded to H, O and 2 C; counted from free iPrOH's C bonded to H, O and 2 C", "r²SCAN": -0.77, "RPBE": -0.93, "PBEsol": -0.8}], "agreement": {"margin": 0.1, "all methods": {"on_each_member's_sign": {"agree": 11, "disagree": 0}, "on_each_pair's_order": {"agree": 28, "disagree": 0, "too_close_to_tell": 27}}, "RPBE against r²SCAN": {"on_each_member's_sign": {"agree": 11, "disagree": 0}, "on_each_pair's_order": {"agree": 31, "disagree": 0, "too_close_to_tell": 24}, "mean_difference": -0.174, "mean_absolute_difference_as_percent_of_the_mean_size": 22.4, "mean_absolute_difference_in_changes_between_members_as_percent_of_their_mean_size": 21.7}, "PBEsol against r²SCAN": {"on_each_member's_sign": {"agree": 11, "disagree": 0}, "on_each_pair's_order": {"agree": 29, "disagree": 0, "too_close_to_tell": 26}, "mean_difference": -0.0636, "mean_absolute_difference_as_percent_of_the_mean_size": 8.2, "mean_absolute_difference_in_changes_between_members_as_percent_of_their_mean_size": 27.7}}}, {"quantity": "shift from free iPrOH's C bonded to 3 H and C, in eV", "methods_and_checks": ["Plane-wave PAW DFT in VASP 6.6.1, as the difference of total energies with and without a core hole, corrected on a surface for the hole's periodic images. Each functional takes the same structure, which r²SCAN+rVV10 in our DFT code relaxed, mostly from a learned potential's proposal. Each element's binding energies are tied to one measured line, so the functionals' agreement on their size shows little, and it's their changes between members that test them. The runs have a frozen core, and on our test molecules r²SCAN's 2p shifts of Al, Si, P and S were on average 6 to 7% larger than all-electron PySCF's, by up to 0.6 eV, and some metals' were off by as large a share or more. A small shift whose initial- and final-state parts nearly cancel can be off by a larger one. A member with unlike atoms of an element gives the sort that its note names. Unless the quantity names an element, that atom can be of another element from one member to the next, as the one that binds comes first. Outside metals each face has its own zero, its vacuum level, so a change of binding energy between faces includes that of their potentials, and spectra wouldn't show it as it stands. Members can differ in their site and coverage, and their own records have the known errors."], "members": [{"member": "bare Al(111)", "note": "1s of C in iPrOH, bonded to 3 H and C; counted from free iPrOH's C bonded to 3 H and C (the mean of 2 such atoms, at 290.64 eV in r²SCAN, which lie from 290.56 to 290.73); its own record has a doubt; its sort is unchecked against measurements. With a hole in every cell the work function is under 2 eV, so the species probably draws too many electrons.", "r²SCAN": -0.31, "RPBE": -0.49, "PBEsol": -0.43}, {"member": "bare Co(0001)", "note": "1s of C in iPrOH, bonded to 3 H and C; counted from free iPrOH's C bonded to 3 H and C; its own record has a doubt. With a hole in every cell the work function is under 2 eV, so the species probably draws too many electrons. Of its like atoms that share a line, only the one with the hole gives the shift. They differ in the gas, so a step to another member can include a change of atom.", "r²SCAN": -0.74, "RPBE": -0.87, "PBEsol": -0.76}, {"member": "bare Cu(111)", "note": "1s of C in iPrOH, bonded to 3 H and C; counted from free iPrOH's C bonded to 3 H and C; its own record has a doubt. With a hole in every cell the work function is under 2 eV, so the species probably draws too many electrons. Of its like atoms that share a line, only the one with the hole gives the shift. They differ in the gas, so a step to another member can include a change of atom.", "r²SCAN": -0.83, "RPBE": -0.99, "PBEsol": -0.88}, {"member": "bare Mo(110)", "note": "1s of C in iPrOH, bonded to 3 H and C; counted from free iPrOH's C bonded to 3 H and C (the mean of 2 such atoms, at 290.64 eV in r²SCAN, which lie from 290.56 to 290.73); its own record has a doubt. With a hole in every cell the work function is under 2 eV, so the species probably draws too many electrons.", "r²SCAN": -0.45, "RPBE": -0.61, "PBEsol": -0.5}, {"member": "bare Ru(0001)", "note": "1s of C in iPrOH, bonded to 3 H and C; counted from free iPrOH's C bonded to 3 H and C (the mean of 2 such atoms, at 290.64 eV in r²SCAN, which lie from 290.56 to 290.73)", "r²SCAN": -0.95, "RPBE": -1.09, "PBEsol": -0.98}, {"member": "bare Rh(111)", "note": "1s of C in iPrOH, bonded to 3 H and C; counted from free iPrOH's C bonded to 3 H and C. Of its like atoms that share a line, only the one with the hole gives the shift. They differ in the gas, so a step to another member can include a change of atom.", "r²SCAN": -0.87, "RPBE": -1.0, "PBEsol": -0.92}, {"member": "bare Pd(111)", "note": "1s of C in iPrOH, bonded to 3 H and C; counted from free iPrOH's C bonded to 3 H and C. Of its like atoms that share a line, only the one with the hole gives the shift. They differ in the gas, so a step to another member can include a change of atom.", "r²SCAN": -1.0, "RPBE": -1.14, "PBEsol": -1.02}, {"member": "bare Ta(110)", "note": "1s of C in iPrOH, bonded to 3 H and C; counted from free iPrOH's C bonded to 3 H and C (the mean of 2 such atoms, at 290.64 eV in r²SCAN, which lie from 290.56 to 290.73)", "r²SCAN": -0.38, "RPBE": -0.54, "PBEsol": -0.47}, {"member": "bare W(110)", "note": "1s of C in iPrOH, bonded to 3 H and C; counted from free iPrOH's C bonded to 3 H and C (the mean of 2 such atoms, at 290.64 eV in r²SCAN, which lie from 290.56 to 290.73); its own record has a doubt; its sort is unchecked against measurements. With a hole in every cell the work function is under 2 eV, so the species probably draws too many electrons.", "r²SCAN": -0.35, "RPBE": -0.5, "PBEsol": -0.42}, {"member": "bare Ir(111)", "note": "1s of C in iPrOH, bonded to 3 H and C; counted from free iPrOH's C bonded to 3 H and C. Of its like atoms that share a line, only the one with the hole gives the shift. They differ in the gas, so a step to another member can include a change of atom.", "r²SCAN": -0.63, "RPBE": -0.75, "PBEsol": -0.67}, {"member": "bare Pt(111)", "note": "1s of C in iPrOH, bonded to 3 H and C; counted from free iPrOH's C bonded to 3 H and C. Of its like atoms that share a line, only the one with the hole gives the shift. They differ in the gas, so a step to another member can include a change of atom.", "r²SCAN": -0.7, "RPBE": -0.84, "PBEsol": -0.73}], "agreement": {"margin": 0.1, "all methods": {"on_each_member's_sign": {"agree": 11, "disagree": 0}, "on_each_pair's_order": {"agree": 40, "disagree": 0, "too_close_to_tell": 15}}, "RPBE against r²SCAN": {"on_each_member's_sign": {"agree": 11, "disagree": 0}, "on_each_pair's_order": {"agree": 43, "disagree": 0, "too_close_to_tell": 12}, "mean_difference": -0.146, "mean_absolute_difference_as_percent_of_the_mean_size": 22.3, "mean_absolute_difference_in_changes_between_members_as_percent_of_their_mean_size": 6.8}, "PBEsol against r²SCAN": {"on_each_member's_sign": {"agree": 11, "disagree": 0}, "on_each_pair's_order": {"agree": 40, "disagree": 0, "too_close_to_tell": 15}, "mean_difference": -0.0518, "mean_absolute_difference_as_percent_of_the_mean_size": 7.9, "mean_absolute_difference_in_changes_between_members_as_percent_of_their_mean_size": 11.6}}}, {"quantity": "shift from the substrate's own line, of a surface atom that the species has changed, in eV", "methods_and_checks": ["Plane-wave PAW DFT in VASP 6.6.1, as the difference of total energies with and without a core hole, corrected on a surface for the hole's periodic images. Each functional takes the same structure, which r²SCAN+rVV10 in our DFT code relaxed, mostly from a learned potential's proposal. Each element's binding energies are tied to one measured line, so the functionals' agreement on their size shows little, and it's their changes between members that test them. The runs have a frozen core, and on our test molecules r²SCAN's 2p shifts of Al, Si, P and S were on average 6 to 7% larger than all-electron PySCF's, by up to 0.6 eV, and some metals' were off by as large a share or more. A small shift whose initial- and final-state parts nearly cancel can be off by a larger one. A member with unlike atoms of an element gives the sort that its note names. Unless the quantity names an element, that atom can be of another element from one member to the next, as the one that binds comes first. Outside metals each face has its own zero, its vacuum level, so a change of binding energy between faces includes that of their potentials, and spectra wouldn't show it as it stands. Members can differ in their site and coverage, and their own records have the known errors."], "members": [{"member": "bare Al(111)", "note": "2p3/2 of surface Al bonded to 9 Al, and to O of the species; its sort is unchecked against measurements", "r²SCAN": 0.56, "RPBE": 0.57, "PBEsol": 0.56}, {"member": "bare Co(0001)", "note": "2p3/2 of surface Co bonded to 9 Co, and to O of the species; its own record has a doubt", "r²SCAN": -0.1, "RPBE": -0.15, "PBEsol": -0.14}, {"member": "bare Cu(111)", "note": "2p3/2 of surface Cu bonded to 9 Cu, and to O of the species", "r²SCAN": -0.38, "RPBE": -0.38, "PBEsol": -0.39}, {"member": "bare Mo(110)", "note": "3d5/2 of surface Mo bonded to 10 Mo, and to O of the species", "r²SCAN": -0.09, "RPBE": -0.11, "PBEsol": -0.1}, {"member": "bare Ru(0001)", "note": "3d5/2 of surface Ru bonded to 9 Ru, and to O of the species", "r²SCAN": -0.17, "RPBE": -0.17, "PBEsol": -0.14}, {"member": "bare Rh(111)", "note": "3d5/2 of surface Rh bonded to 9 Rh, and to O of the species", "r²SCAN": -0.19, "RPBE": -0.22, "PBEsol": -0.2}, {"member": "bare Pd(111)", "note": "3d5/2 of surface Pd bonded to 9 Pd, and to O of the species", "r²SCAN": -0.15, "RPBE": -0.18, "PBEsol": -0.17}, {"member": "bare Ta(110)", "note": "4f7/2 of surface Ta bonded to 10 Ta, and to O of the species", "r²SCAN": 0.52, "RPBE": 0.49, "PBEsol": 0.51}, {"member": "bare W(110)", "note": "4f7/2 of surface W bonded to 10 W, and to O of the species; its sort is unchecked against measurements", "r²SCAN": 0.07, "RPBE": 0.06, "PBEsol": 0.07}, {"member": "bare Ir(111)", "note": "4f7/2 of surface Ir bonded to 9 Ir, and to O of the species", "r²SCAN": -0.16, "RPBE": -0.18, "PBEsol": -0.16}, {"member": "bare Pt(111)", "note": "4f7/2 of surface Pt bonded to 9 Pt, and to O of the species", "r²SCAN": -0.08, "RPBE": -0.12, "PBEsol": -0.1}], "agreement": {"margin": 0.1, "all methods": {"on_each_member's_sign": {"agree": 7, "disagree": 0, "too_close_to_tell": 4}, "on_each_pair's_order": {"agree": 33, "disagree": 0, "too_close_to_tell": 22}}, "RPBE against r²SCAN": {"on_each_member's_sign": {"agree": 7, "disagree": 0, "too_close_to_tell": 4}, "on_each_pair's_order": {"agree": 33, "disagree": 0, "too_close_to_tell": 22}, "mean_difference": -0.02, "mean_absolute_difference_as_percent_of_the_mean_size": 9.7, "mean_absolute_difference_in_changes_between_members_as_percent_of_their_mean_size": 7.1}, "PBEsol against r²SCAN": {"on_each_member's_sign": {"agree": 7, "disagree": 0, "too_close_to_tell": 4}, "on_each_pair's_order": {"agree": 33, "disagree": 0, "too_close_to_tell": 22}, "mean_difference": -0.00818, "mean_absolute_difference_as_percent_of_the_mean_size": 6.1, "mean_absolute_difference_in_changes_between_members_as_percent_of_their_mean_size": 6.0}}}]}